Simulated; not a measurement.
{"formula": "Y2IrPd3Ge4", "space_group": "P-4m2", "property": "plasma frequency and Fermi velocity", "method": {"name": "r²SCAN", "program": "The DFT code and BoltzTraP2 26.3.1", "known_error": "In our tests on 28 metals, its plasma frequencies missed the measured ones by 13% in the median and were mostly too high, most of all in the magnets Fe and FeSn, at 1.7 and 2.6 times the measured."}, "notes": ["BoltzTraP2 interpolated the bands from 760 irreducible k-points. The sums over the Fermi surface are at 300 K, without spin–orbit coupling. The plasma frequency is Drude's, unscreened. All electrons are taken to have one mean free path λ, which isn't calculated. Correlations that make electrons heavier are left out."], "values": {"plasma_frequency_eV": 4.61, "rms_fermi_velocity_1e5_m_per_s": 5.5, "resistivity_times_mean_free_path_1e-16_ohm_m2": 13.4, "lowest_plasma_frequency_eV": 4.18, "highest_plasma_frequency_eV": 4.81, "resistivity_times_mean_free_path_along_best_axis_1e-16_ohm_m2": 12.1, "resistivity_times_mean_free_path_along_worst_axis_1e-16_ohm_m2": 16.9}, "structure": {"cell": {"a": 4.113, "c": 10.659}, "sites": [["Y", "2g", 0, 0.5, 0.2449], ["Ir", "1a", 0, 0, 0], ["Pd", "1b", 0.5, 0.5, 0], ["Pd", "2g", 0, 0.5, 0.6393], ["Ge", "1c", 0.5, 0.5, 0.5], ["Ge", "1d", 0, 0, 0.5], ["Ge", "2g", 0, 0.5, 0.8664]], "relaxed_in": "r²SCAN", "starting_structure": "a calculated one from the Alexandria database"}, "ground_state": {"method": "r²SCAN", "program": "dft", "energy_above_hull_meV_per_atom": 46, "magnetic_order": "none"}, "notes_on_the_results": {"notes": ["The plasma frequency is 4.81 eV in the ab plane and 4.18 along c, with a root mean square of 4.61. On their own k-mesh, these sums have 0.49 states per eV and atom at the Fermi level.", "The resistivity times λ is 12.1 × 10⁻¹⁶ Ω m² in the ab plane and 16.9 along c, with a harmonic mean of 13.4.", "The remaining notes are on the crystal's structure and ground state.", "Another structure of this formula, one built by analogy with a form of La₂IrPd₃Ge₄, in space group P4mm, lies 18 meV per atom below the crystal."]}, "run_times": {"this_property": ["r²SCAN single point with band energies (10 atoms, 256 k-points, bands at 50 k-points): 40 s on 4 vCPUs (Intel Xeon).", "r²SCAN single point with band energies, 6 runs (10 atoms, 256 k-points): from 16 s (bands at 126 k-points) to 96 s (bands at 320 k-points) on 16 vCPUs, summing to 3.4 min.", "BoltzTraP2, band interpolation and Boltzmann transport, 4 runs (10 atoms, 5 bands): from 6 s (50 irreducible k-points) to 13 s (760 irreducible k-points) on 4 vCPUs (AMD EPYC), summing to 33 s.", "Together these used 58 vCPU-minutes."]}}